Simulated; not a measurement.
{"formula": "Y4InSnN2", "space_group": "P-6m2", "property": "plasma frequency and Fermi velocity", "method": {"name": "r²SCAN", "program": "The DFT code and BoltzTraP2 26.3.1", "known_error": "In our tests on 28 metals, its plasma frequencies missed the measured ones by 13% in the median and were mostly too high, most of all in the magnets Fe and FeSn, at 1.7 and 2.6 times the measured."}, "notes": ["BoltzTraP2 interpolated the bands from 280 irreducible k-points. The sums over the Fermi surface are at 300 K, without spin–orbit coupling. The plasma frequency is Drude's, unscreened. All electrons are taken to have one mean free path λ, which isn't calculated. Correlations that make electrons heavier are left out."], "structure": {"cell": {"a": 3.539, "c": 15.494}, "sites": [["Y", "2g", 0, 0, 0.3379], ["Y", "2h", "1/3", "2/3", 0.1672], ["In", "1a", 0, 0, 0], ["Sn", "1d", "1/3", "2/3", 0.5], ["N", "2i", "2/3", "1/3", 0.2535]], "relaxed_in": "r²SCAN", "starting_structure": "a calculated one from the Open Quantum Materials Database"}, "values": {"plasma_frequency_eV": 3.77, "rms_fermi_velocity_1e5_m_per_s": 5.12, "resistivity_times_mean_free_path_1e-16_ohm_m2": 18.7, "lowest_plasma_frequency_eV": 1.18, "highest_plasma_frequency_eV": 4.54, "resistivity_times_mean_free_path_along_best_axis_1e-16_ohm_m2": 13.1, "resistivity_times_mean_free_path_along_worst_axis_1e-16_ohm_m2": 129}, "ground_state": {"method": "r²SCAN", "program": "dft", "energy_above_hull_meV_per_atom": 118, "magnetic_order": "none"}, "notes_on_the_results": {"notes": ["The plasma frequency is 4.54 eV in the ab plane and 1.18 along c, with a root mean square of 3.77. On their own k-mesh, these sums have 0.44 states per eV and atom at the Fermi level.", "The resistivity times λ is 13.1 × 10⁻¹⁶ Ω m² in the ab plane and 129 along c, with a harmonic mean of 18.7."]}, "run_times": {"this_property": ["r²SCAN single point with band energies, 2 runs (8 atoms, 363 k-points): 15 s (bands at 42 k-points) and 23 s (bands at 120 k-points) on 4 vCPUs (AMD EPYC).", "r²SCAN single point with band energies, 3 runs (8 atoms, 363 k-points): from 10 s (bands at 280 k-points) to 15 s (bands at 320 k-points) on 16 vCPUs (AMD EPYC), summing to 39 s.", "BoltzTraP2, band interpolation and Boltzmann transport, 3 runs (8 atoms, 5 bands): from 6 s (42 irreducible k-points) to 6 s (280 irreducible k-points) on 4 vCPUs (AMD EPYC), summing to 18 s.", "Together these used 14 vCPU-minutes."]}}